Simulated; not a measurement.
{"formula": "EuI3O9", "space_group": "P2_1/c", "property": "relaxed structure and formation energy", "method": {"name": "r²SCAN", "program": "dft", "known_error": "On oxides and halides in our tests, it missed measured formation enthalpies by 0.07 eV per atom and volumes by 1% on average. Its competing phases and elements may have used any of our builds. Put on one zero, their energies agreed within 0.13 meV per atom in nine of ten, but about one magnetic run in fifty ended in another state."}, "notes": ["A learned potential took the relaxation's first steps, and DFT finished it. No distortion of lower symmetry was looked for, except any that an order of spins or orbitals brings, so the crystal may be unstable against one.", "The values with spin–orbit coupling rest on a further run, with no atom moved and the spins started along c. All the others leave it out.", "The hull is built from a list of measured and predicted phases of these elements, in the same method. Most of those were relaxed by a learned potential and then loosely by DFT, which in a few left the potential's cell as it was.", "A label such as I1 counts that element's sites, in the structure's order.", "Our list of phases has no other structure of this formula, so none was compared.", "r²SCAN puts Eu's filled 4f levels too high, which narrows the gap of a compound of divalent Eu or closes it, and its volume can be 5% too small. It also binds trivalent Eu too weakly, by about 0.6 eV for each Eu atom beyond its usual error, in our test against measurement.", "Beside the open 4f shell of trivalent Ce, Eu or Yb, the gap in r²SCAN usually opens at the 4f levels, and was 4 to 8 times too narrow in our tests on five oxides.", "r²SCAN can choose the wrong magnetic order, or give one to a crystal that really has none."], "caution": "Some of these results are doubtful; see the notes after them.", "values": {"formation_energy_eV_per_atom": -0.919, "energy_above_hull_meV_per_atom": 0, "cohesive_energy_eV_per_atom": 3.34, "band_gap_eV": 0.39, "gap_is_direct": false, "least_direct_gap_eV": 0.41, "density_g_per_cm3": 5.7, "volume_Å3_per_atom": 15.16, "magnetic_order": "ferromagnetic", "kind_of_order_is_decided_in_this_method": false, "net_moment_μB_per_formula_unit": 6.0, "formation_energy_with_spin_orbit_eV_per_atom": -0.91, "band_gap_with_spin_orbit_eV": 0.42, "dimensions_of_bonding": 3, "is_polar": false, "nearest_neighbours_Å": {"I–O": 1.81, "Eu–O": 2.35}, "neighbours": {"Eu": "9 O at 2.35 to 2.82 Å", "I1 and I3": "3 O at 1.81 to 1.84 Å [IO₃ trigonal pyramid]", "I2": "4 O (3 at 1.82 to 1.86 and 1 at 2.32 Å) [IO₃ trigonal pyramid]", "O1, O2, O6, O8 and O9": "1 I at 1.81 to 1.84 Å and 1 Eu at 2.41 to 2.51 Å", "O3": "1 I at 1.83 Å and 2 Eu at 2.43 and 2.82 Å", "O4": "1 I at 1.86 Å and 2 Eu at 2.35 and 2.62 Å", "O5": "1 I at 1.82 Å", "O7": "2 I at 1.85 and 2.32 Å (105° apart)"}, "lowest_mixture_of_other_formulas": [{"formula": "I2O5", "space_group": "P2_1/c", "share_of_atoms": 0.538, "formation_energy_eV_per_atom": -0.221, "structure_is_from": "the Materials Project"}, {"formula": "Eu(IO3)2", "space_group": "P-1", "share_of_atoms": 0.231, "formation_energy_eV_per_atom": -1.124, "structure_is_by_analogy": true}, {"formula": "Eu2IO6", "space_group": "P2_12_12_1", "share_of_atoms": 0.231, "formation_energy_eV_per_atom": -2.028, "structure_is_by_analogy": true}], "energy_above_that_mixture_meV_per_atom": -72}, "measured": ["Measured on Eu(IO3)3 (phase not stated): density 5.65 g/cm³ (calculated X-ray density).", "Measured on Eu(IO3)3 (phase not stated): formation enthalpy -308.4 kcal/mol (298 K).", "Measured on Eu(IO3)3 (phase not stated): formation enthalpy -308.4 kcal/mol, or -1.029 eV/atom (298 K)."], "structure": {"cell": {"a": 8.784, "b": 5.913, "c": 16.7, "beta": 114.64}, "sites": [["Eu", "4e", 0.1385, 0.2295, 0.098], ["I", "4e", 0.0698, 0.1836, 0.3506], ["I", "4e", 0.3587, 0.6419, 0.5221], ["I", "4e", 0.4176, 0.5962, 0.8001], ["O", "4e", 0.0638, 0.0575, 0.702], ["O", "4e", 0.0964, 0.6086, 0.6705], ["O", "4e", 0.0948, 0.088, 0.4594], ["O", "4e", 0.1319, 0.594, 0.4898], ["O", "4e", 0.3347, 0.5941, 0.8833], ["O", "4e", 0.3449, 0.1821, 0.2555], ["O", "4e", 0.3603, 0.0876, 0.9469], ["O", "4e", 0.3662, 0.0061, 0.6323], ["O", "4e", 0.4016, 0.0266, 0.1201]], "relaxed_in": "r²SCAN", "before_relaxation": {"source": "a calculated one from the Materials Project", "space_group": "P2_1/c", "cell": {"a": 8.948, "b": 6.071, "c": 17.004, "beta": 114.83}, "sites": [["Eu", "4e", 0.1403, 0.2303, 0.1005], ["I", "4e", 0.0693, 0.1873, 0.3522], ["I", "4e", 0.3563, 0.6381, 0.5219], ["I", "4e", 0.418, 0.5907, 0.8021], ["O", "4e", 0.0611, 0.0515, 0.6995], ["O", "4e", 0.0939, 0.6053, 0.6708], ["O", "4e", 0.098, 0.1004, 0.4608], ["O", "4e", 0.1318, 0.6089, 0.4903], ["O", "4e", 0.3393, 0.5878, 0.8854], ["O", "4e", 0.3439, 0.1815, 0.2557], ["O", "4e", 0.3552, 0.0804, 0.9451], ["O", "4e", 0.367, 0.0022, 0.6338], ["O", "4e", 0.3984, 0.0302, 0.1184]]}}, "notes_on_the_results": {"notes": ["Its formula gives only the ratio of its atoms. Judged by their distances, some form I2O6 groups.", "Through its 9 O, Eu shares edges with 2 Eu and 2 I, and corners with 5 I. Through its 3 O, I1 shares an edge with 1 Eu, and corners with 2 Eu. Through its 4 O, I2 shares edges with 1 Eu and 1 I, and a corner with 1 Eu. Through its 3 O, I3 shares corners with 2 Eu.", "The strongest bonds, judged by their lengths, form a three-dimensional network, which would be layers without the I–O bonds of 2.32 Å or more.", "The formation energy is relative to distorted bcc Eu (antiferromagnetic in r²SCAN), solid I₂ and O₂ molecules.", "The relaxed crystal is itself among the listed phases, one from the Materials Project, and the Materials Project or the COD lists a sample in its space group.", "Its Eu has a moment of about 6 μB, which marks it as trivalent, or nearly so. The real trivalent ion has no moment in its ground state, since its orbital moment, which is left out here, cancels its spin. r²SCAN also puts its one empty majority-spin 4f level at or just above the Fermi level, which closes any real gap or makes it far too narrow.", "The magnetic order is undecided, since the lowest states are too close to rank with confidence.", "The band gap is indirect, from Γ to the zone-boundary point k = (0.5, 0, 0). Both edges of the gap belong to the majority spin. The least direct gap within one spin lies at Γ. Here k is in the reciprocal axes of the conventional cell.", "Spin–orbit coupling changes the gap by at most a third, and on average narrows the direct gaps by under a third of the least one, so the bands are taken not to be inverted by it. Its band edges weren't searched for again with spin–orbit coupling, so its gap with that may be too wide."]}, "run_times": {"relaxation_and_ground_state": ["The learned potential PET-OMat, first guess at the structure, which DFT may not use (52 atoms): 15 s on 4 vCPUs (AMD EPYC).", "r²SCAN single point, 22 runs (spin-polarised): from 21 s (52 atoms, 12 k-points) to 2.7 min (104 atoms, 30 k-points) on 16 vCPUs, summing to 20 min.", "r²SCAN relaxation, 2 runs (spin-polarised): 83 s (52 atoms, 24 k-points, 9 steps) and 3.1 min (104 atoms, 12 k-points, 2 steps) on 16 vCPUs (AMD EPYC).", "r²SCAN single point with band energies, 3 runs (52 atoms, spin-polarised): from 24 s (18 k-points, bands at 16 k-points) to 2.3 min (60 k-points, bands at 84 k-points) on 16 vCPUs (AMD EPYC), summing to 3.9 min.", "r²SCAN+SOC single point with band energies (52 atoms, 18 k-points, bands at 16 k-points): 2.7 min on 16 vCPUs (AMD EPYC).", "Together these used 8.2 vCPU-hours."]}}